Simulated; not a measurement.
{"formula": "Sc7Mg2Co2", "space_group": "Imm2", "property": "plasma frequency and Fermi velocity", "method": {"name": "r²SCAN", "program": "The DFT code and BoltzTraP2 26.3.1", "known_error": "In our tests on 28 metals, its plasma frequencies missed the measured ones by 13% in the median and were mostly too high, most of all in the magnets Fe and FeSn, at 1.7 and 2.6 times the measured."}, "notes": ["BoltzTraP2 interpolated the bands from 1059 irreducible k-points. The sums over the Fermi surface are at 300 K, without spin–orbit coupling. The plasma frequency is Drude's, unscreened. All electrons are taken to have one mean free path λ, which isn't calculated. Correlations that make electrons heavier are left out.", "These are the figures of the magnetic order that is given, and can change much with that order.", "The remaining notes are on the crystal's structure and ground state.", "r²SCAN puts the magnetic metals Cr, Fe and Co too low in energy beside many of their compounds, so one that has been made can seem unstable, most of all where that element is among its competing phases.", "r²SCAN can give a metal moments that are too large, or that the real one lacks, and can choose the wrong order."], "structure": {"cell": {"a": 3.198, "b": 15.284, "c": 9.868}, "sites": [["Sc", "2a", 0, 0, 0], ["Sc", "4d", 0, 0.1792, 0.4698], ["Sc", "4d", 0, 0.3372, 0.6697], ["Sc", "4d", 0, 0.3503, 0.2812], ["Mg", "2a", 0, 0, 0.6287], ["Mg", "2b", 0, 0.5, 0.8493], ["Co", "4d", 0, 0.1856, 0.9734]], "relaxed_in": "r²SCAN", "starting_structure": "a calculated one from the Alexandria database"}, "values": {"plasma_frequency_eV": 1.93, "rms_fermi_velocity_1e5_m_per_s": 2.03, "resistivity_times_mean_free_path_1e-16_ohm_m2": 29.0, "lowest_plasma_frequency_eV": 1.44, "highest_plasma_frequency_eV": 2.61, "resistivity_times_mean_free_path_along_best_axis_1e-16_ohm_m2": 16.3, "resistivity_times_mean_free_path_along_worst_axis_1e-16_ohm_m2": 49.8, "spin_polarisation_of_current_percent": 27}, "ground_state": {"method": "r²SCAN", "program": "dft", "energy_above_hull_meV_per_atom": 121, "magnetic_order": "ferrimagnetic"}, "notes_on_the_results": {"notes": ["The plasma frequency is 2.61 eV along a, 1.50 along c and 1.44 along b, with a root mean square of 1.93.", "The resistivity times λ is 16.3 × 10⁻¹⁶ Ω m² along a, 45.9 along c and 49.8 along b, with a harmonic mean of 29.0.", "The mean plasma frequency is 1.53 eV for the majority spin and 1.17 eV for the minority spin, which add in squares. In these sums the two spins have 0.48 and 0.27 states per eV and atom, with root-mean-square velocities of 2.02 and 2.04 × 10⁵ m/s. With one relaxation time, the current's spin polarisation is 27%, in favour of the majority spin."]}, "run_times": {"this_property": ["r²SCAN single point with band energies, 8 runs (11 atoms, 384 k-points, spin-polarised): from 44 s (bands at 72 k-points) to 3.6 min (bands at 529 k-points) on 16 vCPUs, summing to 14 min.", "BoltzTraP2, band interpolation and Boltzmann transport, 4 runs (11 atoms, 19 bands): from 5 s (72 irreducible k-points) to 11 s (1,059 irreducible k-points) on 4 vCPUs (AMD EPYC), summing to 27 s.", "Together these used 3.9 vCPU-hours."]}}